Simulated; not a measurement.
{"formula": "KVPO4·H2O", "space_group": "Pmn2_1", "property": "refractive index and optical absorption", "method": {"name": "r²SCAN+U by independent particles, moved to HSE06's gap, without excitons, local fields, phonons or spin–orbit coupling", "program": "dft", "known_error": "We have no test on magnets, and in our tests on 54 other crystals with direct gaps over 1.2 eV, it missed the refractive index measured below the gap by 3% on average."}, "notes": ["In a magnet one shift for all transitions is crude, and those within an ion's own shell, which colour many such crystals, are missing.", "The onsets share the error of HSE06's gap. In our tests on seven magnetic oxides of Ti or V, HSE06's gap was 0.9 to 2.2 eV wider than the measured one.", "The remaining notes are on the crystal's structure and ground state.", "In our tests on oxides, the gap in r²SCAN with a U missed measured ones by 0.5 eV on average, and was about as often too wide as too narrow.", "r²SCAN+U can choose the wrong magnetic order, or give one to a crystal that really has none."], "caution": "Some of these results are doubtful; see the notes after them.", "structure": {"cell": {"a": 5.618, "b": 8.301, "c": 4.806}, "sites": [["K", "2a", 0, 0.0439, 0], ["V", "2a", 0, 0.4853, 0.132], ["H", "4b", 0.1379, 0.3011, 0.5583], ["P", "2a", 0, 0.7184, 0.5513], ["O", "2a", 0, 0.2887, 0.4363], ["O", "2a", 0, 0.6856, 0.8637], ["O", "2a", 0, 0.898, 0.4937], ["O", "4b", 0.2194, 0.6342, 0.4079]], "relaxed_in": "r²SCAN+U (U = 1 eV on V)", "starting_structure": "a calculated one from the Open Quantum Materials Database"}, "values": {"refractive_index_at_long_wavelengths": 1.64, "electronic_permittivity": 2.68, "refractive_index_at_589_nm": 1.65, "refractive_index_at_589_nm_by_polarisation": {"along a": 1.65, "along b": 1.64, "along c": 1.67}, "birefringence_at_long_wavelengths": 0.023, "birefringence_at_589_nm": 0.025, "abbe_number": 61, "onset_of_direct_absorption_at_1_per_μm_eV": 4.7, "onset_above_band_gap_eV": 1.0, "onset_of_direct_absorption_at_10_per_μm_eV": 7.84, "direct_absorption_at_589_nm_per_μm": 0, "efficiency_of_an_ideal_solar_cell_0.5_μm_thick_by_direct_absorption_percent": 0.0}, "ground_state": {"method": "r²SCAN+U", "program": "dft", "energy_above_hull_meV_per_atom": 20, "magnetic_order": "antiferromagnetic"}, "notes_on_the_results": {"notes": ["Every transition is moved up by 0.90 eV, which makes the least direct gap 3.79 eV, as in HSE06. The band gap in HSE06 is 3.70 eV, and without phonons nothing is absorbed between the two.", "The transition across r²SCAN+U's least direct gap, at Γ, is forbidden or nearly so: its Kane energy 2|p|²/m is under 0.01 eV. No transition at that point up to 3.0 eV higher has a mean Kane energy of 1 eV.", "Direct absorption that is under 1 per μm, but can still matter in a thick piece, begins at the least direct gap of 3.79 eV.", "Some polarisation reaches 1 per μm at 4.69 eV, but from 5.20 to 5.43 eV none does, and only at 5.66 eV do they all. By axis, it is first reached at 5.02 eV along a, 5.66 eV along b and 4.69 eV along c. In between, the strongest absorption falls back to 0.64 per μm, at 5.28 eV.", "Up to 11 eV, the mean ε₂, smoothed by 0.1 eV, has peaks of 0.32 at 5.8 eV, 2.4 at 9.6 eV and 2.7 at 10.4 eV.", "A weaker band lies below the main absorption, and the onset at 1 per μm may be either's."]}, "run_times": {"this_property": ["HSE06 single point (20 atoms, 32 k-points, spin-polarised): 40 s on 16 vCPUs (Intel Xeon).", "r²SCAN+U single point with independent-particle optics (20 atoms, 180 k-points, 90-point k-mesh for the optics, 122 bands, k·p interpolation between the k-points, spin-polarised): 90 s on 16 vCPUs (Intel Xeon).", "r²SCAN+U single point with independent-particle optics (20 atoms, 180 k-points, 1 k-point for the optics, 40 empty bands, spin-polarised): 1.7 min on 16 vCPUs (Intel Xeon).", "Together these used 62 vCPU-minutes."]}}